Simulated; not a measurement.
{"fragment": "Al(N(CH3)2)2", "formula": "AlC4H12N2", "face": "η₂-CuAl(001)", "about": "Part of a network of reactions for the thermal atomic layer deposition of CuAl on itself. The slab was cut from the crystal at rev-vdW-DF2's lattice (a = 12.064, b = 4.085, c = 6.914 Å), and is 11.3 Å thick, with its lowest 70% of atoms held and Al and Cu outermost. That cell is monoclinic, with β = 124.9°. In rev-vdW-DF2 it had the lowest surface energy of 43 endings of 6 low-index faces that aren't polar, each in its smallest cell, at chemical potentials midway between those of the film's equilibria with its two neighbouring solids. In rev-vdW-DF2's tests of this slab with Cl, CO and an adatom, a finer k-mesh than the energies' moved an energy of adsorption by up to 0.02 eV (1.6%), a wider cell (where the site was the same) by 0.01 eV (1.1%), and more held layers by 0.05 eV (3.6%), where the percentages are of those energies' mean size. The film is taken to be this form of the crystal, though it may grow in another, or be amorphous.", "method": "Plane-wave PAW DFT. rev-vdW-DF2 made the structures and vibrations, from starts that learned potentials proposed, and r²SCAN+rVV10, optB88-vdW and RPBE are single points on those structures. optB88-vdW is close kin to rev-vdW-DF2, so their agreement shows little, and RPBE has no dispersion, so it binds large fragments too weakly. A star marks what is adsorbed. Each fragment is alone in its cell on a clean face, where a film that grows is crowded and rough. Energies are electronic, with no zero-point energy unless they say so. The slab is Al60Cu55, with its lowest 80 atoms held, in a cell of 1.23 nm² by 27.5 Å, with a dipole correction. Its k-mesh is 2×2 shifted for structures and 3×3 shifted for energies, which are extrapolated from a Gaussian smearing of 0.2 eV. Each energy had a search for lower electronic states. rev-vdW-DF2's also tested for a magnet, and the other methods have spin only where it found one. Free molecules and solids were relaxed in rev-vdW-DF2 too, in cells and meshes of their own, and each method has one cutoff for them and the slab. Atoms count as bonded within 1.22 times the sum of their covalent radii plus 0.1 Å, and hollows of different stacking aren't told apart. Wavenumbers are with the slab held still, so by the reduced mass the stretch of a bond to one of its atoms is too low, by up to about half where that atom is much the lighter.", "search": "The learned potential PET-MAD relaxed 112 starts, which were made by docking it at random sites. It then tried 96 changes to the lowest. Another learned potential relaxed 144 more starts. DFT relaxed 2 of the proposed structures.", "known_errors": ["Against 9 binding energies of H, O and small molecules on Ru, Rh and Ir, derived from measurements, the mean absolute error was 0.33 eV (29% of the mean size) in rev-vdW-DF2, 0.49 (43%) in r²SCAN+rVV10, 0.33 (29%) in optB88-vdW and 0.29 (25%) in RPBE. In rev-vdW-DF2, all of them were too strong. RPBE's error is mostly that of NH₃ and two alkanes, which it binds too weakly or not at all. In rev-vdW-DF2, 7 differences between them of over 0.2 eV (0.61 on average) were 25% off, and 100% had the right sign. So rev-vdW-DF2 missed our pass mark (0.2 eV and 25%, with differences under 50% off and 85% right in sign). Trends between faces are barely tested. No measured case had a halogen, a precursor or a large ligand, or was on Mo or a compound.", "In all 26 whole reactions that were checked against tabulated enthalpies (of metal halides, carbonyls and RuO₄), all four methods put the way from the gaseous precursor to the film too far uphill, by a mean 1.6 to 1.9 eV a molecule (47% to 57% of the mean size). Their spread doesn't show this error, and how it's shared among the steps is unknown.", "A random 75 early fragments were searched again, about three times as hard and from another seed. In rev-vdW-DF2 that found a state over 0.1 eV lower (3% of a mean formation energy) in 6 of them, by at most 0.8 eV. The larger ones among them had had about 50 to 65 starts on PET-MAD, where later ones have 112."], "formation_energy_eV": {"reaction": "Al(solid) + 4 CH4(g) + 2 NH3(g) → Al(N(CH3)2)2* + 5 H2(g)", "rev-vdW-DF2": 0.9, "r²SCAN+rVV10": 1.24, "optB88-vdW": 0.58, "RPBE": 3.2, "range": "2.62 eV, 177% of their mean size (0.66 eV without RPBE)", "signs": "agree"}, "in_rev-vdW-DF2": {"bonded": "Al to 3 Al and 2 Cu; N to 1 Al (×2)", "bonds_to_the_slab_Å": {"Al1–Al(s)": [2.51, 2.72, 2.72], "Al1–Cu(s)": [2.61, 2.94], "N6–Al(s)": [2.06], "N15–Al(s)": [2.06]}, "own_bonds_Å": {"Al1–N6": 1.95, "C2–N6": 1.48, "N6–C7": 1.48, "Al1–N15": 1.95, "C11–N15": 1.48, "N15–C16": 1.48}, "bader_charge_e": "not given, as its basins were doubtful", "work_function_eV": {"clean": 4.09, "with_it": 3.26}, "d_band_centre_of_the_bonded_atoms_when_clean_eV": -3.68, "largest_move_of_a_slab_atom_Å": 0.37, "poses_and_their_eV_above_it_on_the_structures_mesh": [["Al to 3 Al and 2 Cu; N to 1 Al (×2)", 0.0], ["Al to 3 Al and 1 Cu; N to 1 Al (×2)", 0.02]], "structure_Å": "Al1 0.00 0.00 1.43; C2 -0.59 2.45 2.98; H3 -0.37 2.04 3.98; H4 -1.30 3.29 3.10; H5 0.34 2.85 2.54; N6 -1.16 1.40 2.11; C7 -2.42 0.93 2.73; H8 -3.17 1.74 2.74; H9 -2.82 0.08 2.16; H10 -2.24 0.60 3.77; C11 2.43 0.67 2.98; H12 3.51 0.45 3.10; H13 1.96 0.66 3.98; H14 2.33 1.67 2.55; N15 1.79 -0.34 2.11; C16 1.98 -1.67 2.73; H17 1.61 -1.67 3.77; H18 3.05 -1.94 2.74; H19 1.43 -2.44 2.16; Cu(s) 0.16 0.27 -1.16; Al(s) -1.29 2.03 0.15; Al(s) 2.40 -0.14 0.15; Cu(s) 1.27 2.16 -0.10; Al(s) -1.11 -1.88 0.20"}, "run_times": ["a search for a fragment's poses with the learned potential PET-MAD (134 atoms): 1,312 s on 16 vCPUs (AMD EPYC).", "relaxations with a learned potential, and not DFT (134 atoms): 18 s on one shared H100.", "rev-vdW-DF2 relaxation of a slab, 3 runs (115 to 134 atoms): 99 to 261 s each on 16 vCPUs (AMD EPYC, Intel Xeon).", "rev-vdW-DF2 single point on a slab, with a search for lower electronic states, 4 runs (115 to 134 atoms): 61 to 696 s each on 16 vCPUs (AMD EPYC, Intel Xeon).", "r²SCAN+rVV10 single point on a slab, with a search for lower electronic states, 2 runs (115 to 134 atoms): 171 to 451 s each on 16 vCPUs (AMD EPYC, Intel Xeon).", "optB88-vdW single point on a slab, with a search for lower electronic states, 2 runs (115 to 134 atoms): 158 to 266 s each on 16 vCPUs (Intel Xeon).", "RPBE single point on a slab, with a search for lower electronic states, 2 runs (115 to 134 atoms): 43 to 53 s each on 16 vCPUs (AMD EPYC).", "rev-vdW-DF2 force constants of an adsorbate by finite differences in the DFT code, 4 runs (134 atoms): 589 to 2,064 s each on 16 vCPUs (AMD EPYC, Intel Xeon)."]}